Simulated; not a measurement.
{"formula": "KH", "space_group": "Fm-3m", "property": "Bader charges", "method": {"name": "r²SCAN, with Bader's analysis of the density", "program": "our DFT code", "known_error": "In our tests on over 100 crystals, our DFT code's and VASP's mean charges of an element differed by 0.01 e in the median, and by about 0.3 e at most, in perchlorates, where our DFT code's match a calculation with all the electrons."}, "notes": ["A Bader charge is not an oxidation state: in a salt it's usually smaller, and in an alloy it also counts how the atoms share the space.", "Our own script averages the atoms' charges, and gives any maximum of the density on a bond between two like atoms of a non-metal or metalloid to those atoms.", "The remaining notes are on the crystal's structure and ground state.", "The gap in r²SCAN is typically 20 to 30% too narrow, by our tests."], "caution": "The crystal's structure or ground state is in some doubt; see the notes after the results.", "values": {"mean_charges_e": {"K": 0.78, "H": -0.78}, "mean_basin_volumes_Å3": {"K": 24.1, "H": 21.1}}, "structure": {"cell": {"a": 5.658}, "sites": [["K", "4a", 0, 0, 0], ["H", "4b", 0.5, 0.5, 0.5]], "relaxed_in": "r²SCAN", "starting_structure": "a measured one from the Crystallography Open Database"}, "ground_state": {"method": "r²SCAN", "program": "our DFT code", "energy_above_hull_meV_per_atom": 0, "magnetic_order": "none"}, "notes_on_the_results": {"notes": ["The remaining notes are on the crystal's structure and ground state.", "Learned potentials relaxed some other structures of this formula and put them higher, and DFT didn't calculate them, so one may still be lower."]}, "run_times": {"this_property": ["Our DFT code, r²SCAN single point with Bader charges (2 atoms, 9×9×9 k-mesh): 1 s on 4 vCPUs (AMD EPYC)."]}}